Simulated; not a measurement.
{"material": "amorphous SiO₂/largely crystalline HfO₂ with an oxide layer of 50% Ti and 50% U", "family": "dipole layers between amorphous silica and largely crystalline hafnia", "design": {"dopant": "U", "codopant": "Ti", "share": 50}, "added_cations_1e14_per_cm2": {"Ti": 3.63, "U": 3.63}, "method": "Learned potentials made this structure. NEP89 quenched the two films, and PET-MAD relaxed them, and then, with every mass set to 25 u, melted the middle of the stack at 5000 K, held it at 3200 K for 4.5 ps, cooled it to 1400 K in 9 ps and then to 100 K, and relaxed it. r²SCAN at 500 eV (PAW, Γ point, dipole correction) then relaxed it for up to 12 steps, towards 0.12 eV/Å. Atoms tagged 0 stayed where the potentials put them, and those tagged 2 moved as one body. The undoped stacks' and crystalline oxides' values were calculated beforehand in the DFT code, with the same PAW files. A threshold shift is the vacuum step of a blank, which is the same stack with a layer of HfO₂, less this stack's.", "check_against_measurements": "This method missed its check: for six elements, differences between mean shifts were 0.32 V off, where 0.25 was allowed and predicting no change gives 0.44. That supports a large change's direction, and not its size. The other quantities are unchecked. Measured with Ti alone, in other stacks: about +0.25 V for 1 nm of its oxide (Maeng et al., Applied Physics Letters 96, 082905, 2010). No measured shift was compared for U.", "limits": "There is no silicon channel, gate metal or fixed charge, and the layer was put at the interface by hand. The potentials have no explicit long-range electrostatics. PET-MAD's energies favour large dipoles more than r²SCAN's do, so it probably exaggerates differences between layers. The slab's free faces can set its gap. The melt's height is fixed by an assumed volume for each oxide, which the added thickness mostly repeats.", "note": "This is one small glass. Its step scatters from glass to glass by 0.6 to 1.2 V, depending on the layer, so only the mean of many is a prediction. A state's shares are as the DFT code divides it among the atoms, and another division would give other shares.", "zero_of_the_shifts": "The blank only adds HfO₂ to HfO₂, which should shift nothing, yet its vacuum step lies 0.26 ± 0.05 V from that of the stack with no layer, for an unknown cause. So the zero of these shifts is unsure by about that much, and those from the blank were mostly more negative than the measured ones. This layer's mean shift is negative from the blank and positive from the stack with no layer, so the calculation doesn't show which way it moves a threshold.", "threshold_shift_of_all_cells_V": {"mean": -0.193, "standard_error": 0.068, "cells": 116, "mean_from_the_stack_with_no_layer": 0.072}, "r2SCAN": {"vacuum_step_hafnia_less_silica_eV": -0.416, "slab_gap_eV": 2.083, "highest_filled_state_shares": {"Si": 0.0, "O": 0.9, "Hf": 0.04, "Ti": 0.01, "U": 0.05}, "lowest_empty_state_shares": {"Si": 0.0, "O": 0.1, "Hf": 0.0, "Ti": 0.0, "U": 0.9}, "threshold_shift_V": 0.02, "largest_force_left_eV_per_angstrom": 0.091, "dopants": {"Ti": {"effective_coordination_number": 4.18, "oxygen_bond_angstrom": 1.866, "share_of_its_oxygens_on_Si": 0.31, "share_of_its_oxygens_on_Hf": 0.75}, "U": {"effective_coordination_number": 4.07, "oxygen_bond_angstrom": 1.988, "share_of_its_oxygens_on_Si": 0.26, "share_of_its_oxygens_on_Hf": 0.47}}, "Si_O_Si_bridges": 43, "oxygens_on_one_Si": 10, "O_O_bonds": 0}, "structure_from_the_learned_potentials": {"cell_angstrom": [10.5, 10.5, 31.0], "elements": "Si O O Si Si Si Si O O Si Si O Si O O O O O O Si O O Si O O O O Si O Si O Si O O O O O O Si O O O Si O Si O Si Si O Si O Si Si O O Si O O O O O O O Si O Si O O O O O O O O O O Hf O O O O O O Hf Hf O Hf Hf Hf Hf O Hf O O Hf Hf Hf O O O O O O Hf Hf O O O O O O O Hf O O Hf O O O O O Hf O Hf O O O O O O O Hf O Hf O Hf Hf O O O Hf O Hf Hf O Ti O U O O O O Ti U O O O O U O Ti U O O O O O O O Ti O O", "tags": "1110011111001010100011011001101010001010101110000111001010011011011101011112112112111111121112112111212211211121221112212111221212211211211122111111111111111111111111111111", "positions_angstrom": [[6.015, 8.622, 14.845], [4.316, 4.713, 10.634], [7.055, 4.974, 15.726], [3.596, 3.694, 6.717], [5.059, 10.08, 8.537], [5.163, 5.919, 13.425], [2.214, 9.592, 16.068], [7.42, 8.771, 14.046], [1.328, 1.104, 11.65], [2.7, 1.922, 11.909], [6.963, 6.134, 8.304], [6.933, 4.547, 8.595], [10.325, 0.561, 11.326], [4.485, 0.013, 5.326], [8.804, 10.42, 16.63], [4.47, 0.942, 7.84], [2.578, 3.251, 12.833], [0.477, 1.61, 7.984], [4.698, 9.013, 7.389], [1.615, 8.083, 7.176], [3.841, 7.29, 10.328], [10.238, 5.826, 9.437], [4.222, 6.594, 6.67], [10.432, 4.152, 11.505], [7.964, 3.794, 10.799], [10.227, 4.294, 7.326], [6.672, 10.283, 8.703], [4.354, 8.642, 11.035], [3.764, 6.246, 12.694], [5.058, 1.201, 6.323], [6.041, 8.54, 16.486], [3.952, 9.093, 5.925], [10.096, 0.059, 9.817], [4.401, 7.62, 5.389], [2.312, 8.982, 5.966], [0.42, 6.954, 7.103], [3.611, 9.655, 16.809], [8.428, 6.353, 7.602], [4.323, 3.331, 9.786], [5.656, 6.439, 7.412], [9.079, 7.318, 15.571], [4.059, 3.789, 8.264], [3.627, 10.062, 13.467], [3.302, 2.285, 10.458], [7.201, 3.259, 9.495], [4.502, 2.638, 5.873], [7.608, 0.792, 7.804], [0.862, 3.185, 7.801], [8.03, 2.126, 8.676], [6.864, 7.156, 11.291], [5.409, 6.473, 18.868], [0.711, 4.846, 10.285], [9.959, 5.845, 7.842], [2.048, 3.235, 6.7], [5.87, 8.42, 11.578], [10.395, 0.1, 8.237], [6.786, 6.891, 9.709], [1.39, 3.783, 9.227], [3.802, 5.15, 6.068], [4.341, 9.814, 9.933], [3.388, 9.008, 12.266], [8.996, 0.065, 7.375], [10.21, 9.482, 14.794], [3.421, 5.95, 11.132], [0.916, 9.347, 7.976], [9.075, 3.363, 11.881], [5.774, 2.63, 9.906], [6.357, 5.985, 12.336], [6.688, 1.162, 6.488], [1.867, 5.72, 10.939], [2.917, 7.122, 7.584], [8.39, 7.41, 11.656], [6.865, 1.868, 20.948], [3.552, 6.613, 17.056], [9.728, 2.943, 20.798], [6.93, 0.321, 25.674], [10.049, 8.694, 16.731], [7.663, 6.411, 17.712], [8.86, 6.098, 24.034], [0.014, 6.808, 17.704], [10.416, 4.813, 15.803], [10.124, 4.057, 23.292], [1.158, 2.031, 18.894], [7.237, 10.307, 20.842], [0.362, 7.352, 19.703], [2.358, 5.171, 15.164], [0.169, 0.337, 19.611], [5.953, 6.431, 20.827], [0.381, 2.445, 22.404], [5.458, 5.898, 24.543], [9.358, 7.564, 21.87], [5.751, 2.35, 22.714], [3.684, 7.834, 22.131], [3.771, 9.489, 24.502], [3.065, 8.826, 20.488], [10.497, 6.001, 22.719], [7.797, 7.676, 23.327], [3.651, 3.283, 18.982], [9.928, 9.851, 12.28], [4.954, 4.508, 14.169], [6.843, 4.899, 25.517], [8.496, 2.667, 16.073], [0.563, 7.598, 23.798], [5.69, 9.94, 24.483], [3.653, 5.344, 18.865], [6.801, 8.373, 21.436], [7.604, 2.764, 23.584], [6.389, 6.189, 22.81], [7.156, 4.924, 20.54], [1.024, 8.705, 21.056], [2.182, 2.561, 23.418], [6.784, 2.733, 18.263], [2.935, 0.632, 23.246], [6.256, 7.968, 24.654], [4.993, 9.699, 14.253], [7.925, 3.244, 19.841], [4.19, 5.358, 20.893], [6.576, 0.353, 22.866], [4.816, 4.184, 23.52], [6.867, 10.275, 18.779], [3.704, 6.629, 25.045], [3.17, 4.219, 22.356], [1.757, 4.926, 18.054], [4.867, 2.567, 17.442], [8.739, 9.355, 23.945], [10.083, 0.889, 23.389], [6.098, 2.281, 13.309], [9.095, 2.485, 25.623], [2.153, 10.25, 19.302], [2.031, 5.724, 23.011], [4.651, 1.375, 24.07], [5.784, 6.285, 16.81], [6.169, 1.222, 16.38], [8.372, 1.013, 24.504], [4.704, 8.851, 19.303], [10.382, 9.356, 22.69], [8.497, 4.14, 24.718], [8.979, 1.405, 18.869], [4.172, 2.538, 21.518], [3.703, 0.061, 21.483], [2.654, 7.756, 23.801], [1.649, 9.688, 23.55], [2.966, 1.591, 20.008], [0.557, 3.869, 19.382], [10.046, 9.065, 18.764], [1.892, 6.182, 16.582], [0.966, 10.458, 16.69], [9.307, 8.14, 13.398], [8.426, 1.002, 14.192], [1.248, 0.917, 21.347], [3.723, 0.991, 12.758], [1.523, 8.086, 16.143], [5.078, 9.801, 17.898], [10.101, 1.063, 15.11], [0.332, 7.238, 13.104], [9.336, 1.789, 11.673], [3.767, 2.569, 15.727], [0.137, 5.609, 20.634], [7.102, 2.761, 14.69], [1.803, 3.505, 20.988], [3.227, 3.735, 14.491], [8.965, 5.432, 16.692], [8.577, 3.655, 13.391], [9.172, 10.284, 21.082], [4.432, 0.942, 18.621], [0.977, 2.237, 14.925], [4.902, 4.578, 17.28], [5.447, 7.037, 14.638], [2.4, 10.026, 14.514], [7.678, 1.03, 17.621], [2.332, 7.11, 19.478], [9.272, 4.193, 18.5]]}, "structure_after_r2SCAN": {"cell_angstrom": [10.5, 10.5, 31.0], "elements": "Si O O Si Si Si Si O O Si Si O Si O O O O O O Si O O Si O O O O Si O Si O Si O O O O O O Si O O O Si O Si O Si Si O Si O Si Si O O Si O O O O O O O Si O Si O O O O O O O O O O Hf O O O O O O Hf Hf O Hf Hf Hf Hf O Hf O O Hf Hf Hf O O O O O O Hf Hf O O O O O O O Hf O O Hf O O O O O Hf O Hf O O O O O O O Hf O Hf O Hf Hf O O O Hf O Hf Hf O Ti O U O O O O Ti U O O O O U O Ti U O O O O O O O Ti O O", "tags": "1110011111001010100011011001101010001010101110000111001010011011011101011112112112111111121112112111212211211121221112212111221212211211211122111111111111111111111111111111", "positions_angstrom": [[6.179, 8.538, 14.904], [4.342, 4.661, 10.665], [7.353, 4.948, 15.821], [3.596, 3.694, 6.717], [5.059, 10.08, 8.537], [5.3, 5.859, 13.446], [2.504, 9.541, 16.149], [7.59, 8.69, 14.134], [1.406, 1.063, 11.776], [2.805, 1.87, 11.972], [6.963, 6.134, 8.304], [6.933, 4.547, 8.595], [10.413, 0.541, 11.355], [4.485, 0.013, 5.326], [9.122, 10.398, 16.736], [4.47, 0.942, 7.84], [2.73, 3.161, 12.952], [0.477, 1.61, 7.984], [4.698, 9.013, 7.389], [1.615, 8.083, 7.176], [3.956, 7.234, 10.403], [10.274, 5.84, 9.436], [4.222, 6.594, 6.67], [10.46, 4.16, 11.494], [7.98, 3.749, 10.804], [10.227, 4.294, 7.326], [6.672, 10.283, 8.703], [4.478, 8.606, 11.059], [3.853, 6.139, 12.772], [5.058, 1.201, 6.323], [6.263, 8.458, 16.543], [3.952, 9.093, 5.925], [10.182, 0.054, 9.839], [4.401, 7.62, 5.389], [2.312, 8.982, 5.966], [0.42, 6.954, 7.103], [3.893, 9.622, 16.898], [8.428, 6.353, 7.602], [4.322, 3.306, 9.785], [5.656, 6.439, 7.412], [9.383, 7.268, 15.641], [4.059, 3.789, 8.264], [3.824, 10.013, 13.506], [3.308, 2.26, 10.486], [7.197, 3.255, 9.494], [4.502, 2.638, 5.873], [7.608, 0.792, 7.804], [0.862, 3.185, 7.801], [8.03, 2.126, 8.676], [6.991, 7.154, 11.299], [5.725, 6.405, 18.979], [0.751, 4.863, 10.285], [9.959, 5.845, 7.842], [2.048, 3.235, 6.7], [6.015, 8.439, 11.565], [10.395, 0.1, 8.237], [6.879, 6.897, 9.715], [1.39, 3.783, 9.227], [3.802, 5.15, 6.068], [4.375, 9.766, 9.944], [3.552, 8.934, 12.336], [8.996, 0.065, 7.375], [10.456, 9.447, 14.849], [3.484, 5.907, 11.197], [0.916, 9.347, 7.976], [9.123, 3.333, 11.858], [5.776, 2.609, 9.892], [6.431, 5.978, 12.303], [6.688, 1.162, 6.488], [1.924, 5.71, 10.96], [2.917, 7.122, 7.584], [8.514, 7.362, 11.733], [7.195, 1.83, 21.065], [3.838, 6.573, 17.185], [10.048, 2.893, 20.925], [7.291, 0.28, 25.794], [10.35, 8.636, 16.821], [7.96, 6.379, 17.796], [9.221, 6.056, 24.154], [0.305, 6.75, 17.818], [10.77, 4.849, 15.919], [10.485, 4.016, 23.412], [1.475, 1.984, 19.041], [7.581, 10.274, 20.962], [0.663, 7.308, 19.83], [2.719, 5.081, 15.304], [0.519, 0.277, 19.747], [6.275, 6.403, 20.954], [0.735, 2.41, 22.53], [5.819, 5.856, 24.663], [9.715, 7.518, 21.994], [6.102, 2.32, 22.843], [4.033, 7.78, 22.237], [4.132, 9.448, 24.622], [3.376, 8.781, 20.614], [10.86, 5.954, 22.852], [8.158, 7.634, 23.447], [3.972, 3.236, 19.103], [10.024, 9.812, 12.305], [5.217, 4.416, 14.159], [7.204, 4.858, 25.637], [8.876, 2.643, 16.124], [0.924, 7.557, 23.917], [6.051, 9.899, 24.603], [3.962, 5.305, 19.005], [7.152, 8.343, 21.531], [7.965, 2.723, 23.704], [6.741, 6.157, 22.917], [7.487, 4.893, 20.65], [1.331, 8.707, 21.137], [2.543, 2.519, 23.538], [7.093, 2.676, 18.381], [3.296, 0.591, 23.366], [6.617, 7.927, 24.774], [5.183, 9.634, 14.3], [8.25, 3.213, 19.966], [4.53, 5.301, 21.012], [6.937, 0.312, 22.986], [5.177, 4.143, 23.64], [7.162, 10.219, 18.872], [4.065, 6.588, 25.165], [3.516, 4.167, 22.489], [2.071, 4.877, 18.181], [5.169, 2.531, 17.562], [9.1, 9.314, 24.065], [10.444, 0.848, 23.509], [6.308, 2.079, 13.489], [9.456, 2.443, 25.743], [2.494, 10.213, 19.412], [2.392, 5.682, 23.131], [5.012, 1.334, 24.19], [6.06, 6.233, 16.92], [6.527, 1.259, 16.423], [8.734, 0.972, 24.624], [5.005, 8.773, 19.411], [10.74, 9.319, 22.826], [8.858, 4.099, 24.838], [9.279, 1.348, 19.005], [4.503, 2.463, 21.66], [4.04, -0.006, 21.597], [3.015, 7.715, 23.921], [2.01, 9.646, 23.67], [3.3, 1.556, 20.13], [0.866, 3.825, 19.519], [10.387, 9.023, 18.849], [2.183, 6.102, 16.7], [1.249, 10.397, 16.776], [9.477, 8.125, 13.453], [8.695, 0.991, 14.263], [1.606, 0.887, 21.47], [3.88, 0.921, 12.746], [1.813, 8.035, 16.228], [5.358, 9.731, 18.018], [10.376, 1.037, 15.242], [0.482, 7.199, 13.158], [9.414, 1.766, 11.665], [4.114, 2.502, 15.807], [0.464, 5.563, 20.758], [7.355, 2.679, 14.788], [2.139, 3.48, 21.111], [3.515, 3.641, 14.575], [9.254, 5.382, 16.78], [8.653, 3.625, 13.382], [9.506, 10.238, 21.208], [4.755, 0.888, 18.719], [1.248, 2.216, 15.171], [5.188, 4.526, 17.382], [5.615, 6.958, 14.675], [2.633, 10.005, 14.596], [7.993, 0.993, 17.763], [2.635, 7.059, 19.616], [9.584, 4.148, 18.605]]}, "run_times": ["melt and quench of 2 cells with the learned potential PET-MAD, 64 runs (172 atoms): 2,239 to 7,518 s each on 4 vCPUs (AMD EPYC, Intel Xeon).", "r²SCAN relaxation, 127 runs (172 atoms): 419 to 7,161 s each on 16 vCPUs (AMD EPYC, Intel Xeon).", "HSE06 single point, 3 runs (172 atoms): 728 to 854 s each on 16 vCPUs (AMD EPYC)."]}